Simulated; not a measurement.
{"formula": "FrOH·H2O", "space_group": "Amm2", "property": "spin–orbit splittings at the band edges", "method": {"name": "r²SCAN with spin–orbit coupling", "program": "dft", "known_error": "In our tests on 11 semiconductors with no atom heavier than tellurium, r²SCAN's split-off energies were typically 5% under the measured ones (in Carrier and Wei, arXiv:cond-mat/0403409), while its gaps are usually too narrow, and its spin splittings have had only one test against measurement (Sakano et al., arXiv:1205.3005)."}, "notes": ["The bands, and so the gap, were made self-consistent with spin–orbit coupling, with no atom moved.", "The remaining notes are on the crystal's structure and ground state.", "Nearly all the compounds of Fr from which the hull is built are copies of like elements' compounds, so a missing competing phase is likelier than usual.", "The gap in r²SCAN is typically 20 to 30% too narrow, by our tests."], "values": {"r²SCAN_gap_without_the_coupling_eV": 4.43, "r²SCAN_gap_with_the_coupling_eV": 4.43, "valence_top_at": "Γ", "conduction_bottom_at": "Γ", "valence_spin_splitting_meV": 0, "valence_spin_splitting_coefficient_α_eV_Å": "under 0.05", "conduction_spin_splitting_meV": 1, "conduction_spin_splitting_coefficient_α_eV_Å": 0.1}, "structure": {"cell": {"a": 4.381, "b": 4.485, "c": 8.214}, "sites": [["Fr", "2a", 0, 0, 0], ["O", "2b", 0.5, 0, 0.3021], ["O", "2b", 0.5, 0, 0.6497], ["H", "2b", 0.5, 0, 0.42], ["H", "4e", 0.5, 0.1859, 0.7205]], "relaxed_in": "r²SCAN", "starting_structure": "a guess, made by putting other elements into another crystal's structure, with its cell estimated from like compounds, by learned potentials and a fit to DFT's volumes"}, "ground_state": {"method": "r²SCAN", "program": "dft", "energy_above_hull_meV_per_atom": 0, "magnetic_order": "none"}, "notes_on_the_results": {"notes": ["Without the coupling, neither edge is a threefold level that lies clear of the other bands, so no split-off energy is given.", "Spins at the valence edge: the band's two branches lie within 1 meV of each other. Near Γ they have no splitting that is linear in k, or one with a coefficient under 0.05 eV Å. The fit gives about 0.007, which is too small to be resolved here.", "Spins at the conduction edge: the band's two branches lie within 1 meV of each other. Near Γ they part by 2αk, with a linear coefficient α of 0.10 eV Å across [0 0 1] and next to nothing along it. The spins circle round the point at right angles to k, in Rashba's pattern. Their component along any one axis makes up at most 54% of their squared length, with each direction of k weighted by its splitting squared. Rashba's pattern makes up 100% of the spins' squared length, with the same weights."]}, "run_times": {"this_property": ["r²SCAN+SOC single point with band energies (6 atoms, 120 k-points, with a search for the band edges over many further k-points): 14 s on 16 vCPUs (Intel Xeon)."]}}